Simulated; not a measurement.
{"formula": "Na3TcCl8", "space_group": "C222", "property": "relaxed structure and formation energy", "method": {"name": "r²SCAN+rVV10", "program": "dft"}, "notes": ["The hull is built from a list of measured and predicted phases of these elements, in the same method. Most of those were relaxed by a learned potential and then loosely by DFT, which in a few left the potential's cell as it was.", "In our tests the cohesive energies of 22 transition metals missed by 0.4 eV per atom on average, and a compound carries its elements' errors in proportion.", "The density takes Tc's mass number as 98.", "The states at the Fermi level are averaged over about 0.1 eV.", "A label such as Na1 counts that element's sites, in the structure's order.", "The formation energy is relative to bcc Na, hcp Tc and Cl₂ molecules.", "Our list of phases has no other structure of this formula, so none was compared.", "Technetium has no stable isotope, so this crystal is radioactive.", "Without a U, r²SCAN+rVV10 can turn an insulating oxide or halide with moments into a metal.", "r²SCAN+rVV10 can give a metal moments that are too large, or that the real one lacks, and can choose the wrong order."], "structure": {"cell": {"a": 6.815, "b": 10.859, "c": 8.215}, "sites": [["Na", "2a", 0, 0, 0], ["Na", "4k", 0.25, 0.25, 0.7532], ["Tc", "2d", 0, 0, 0.5], ["Cl", "4g", 0, 0.2493, 0], ["Cl", "4h", 0, 0.2161, 0.5], ["Cl", "8l", 0.2425, -0.0016, 0.7041]], "relaxed_in": "r²SCAN+rVV10", "before_relaxation": {"source": "a calculated one from the Alexandria database", "space_group": "C222", "cell": {"a": 7.101, "b": 11.705, "c": 8.339}, "sites": [["Na", "2a", 0, 0, 0], ["Na", "4k", 0.25, 0.25, 0.7562], ["Tc", "2d", 0, 0, 0.5], ["Cl", "4g", 0, 0.233, 0], ["Cl", "4h", 0, 0.2015, 0.5], ["Cl", "8l", 0.2345, 0.0044, 0.7005]]}}, "values": {"formation_energy_eV_per_atom": -1.449, "energy_above_hull_meV_per_atom": 108, "cohesive_energy_eV_per_atom": 3.16, "band_gap_eV": 0.0, "states_at_fermi_level_per_eV_per_atom": 0.32, "unenhanced_sommerfeld_coefficient_mJ_per_K2_per_mol_of_atoms": 0.76, "density_g_per_cm3": 2.46, "volume_Å3_per_atom": 25.33, "magnetic_order": "ferromagnetic", "kind_of_order_is_decided_in_this_method": true, "net_moment_μB_per_formula_unit": 2.0, "dimensions_of_bonding": 3, "is_polar": false, "nearest_neighbours_Å": {"Tc–Cl": 2.35, "Na–Cl": 2.65}, "neighbours": {"Na1": "6 Cl (2 at 2.71 and 4 at 2.94 Å) [NaCl₆ octahedron, angles 68 to 112°]", "Na2": "6 Cl (2 at 2.65, 2 at 2.71 and 2 at 2.76 Å) [NaCl₆ octahedron, angles 75 to 101°]", "Tc": "6 Cl at 2.35 Å [TcCl₆ octahedron]", "Cl1": "3 Na (2 at 2.65 and 1 at 2.71 Å)", "Cl2": "1 Tc at 2.35 Å and 2 Na at 2.71 Å", "Cl3": "1 Tc at 2.35 Å and 2 Na at 2.76 and 2.94 Å"}, "shortest_distances_of_other_pairs_Å": {"Na–Na": 3.79, "Na–Tc": 3.82}, "lowest_mixture_of_other_formulas": [{"formula": "Na2TcCl6", "space_group": "P2_1/c", "share_of_atoms": 0.75, "formation_energy_eV_per_atom": -1.577, "structure_is_from": "Alexandria"}, {"formula": "NaCl", "space_group": "Fm-3m", "share_of_atoms": 0.167, "formation_energy_eV_per_atom": -2.147, "structure_is_from": "the Materials Project"}, {"formula": "Cl2", "space_group": "Cmce", "share_of_atoms": 0.083, "formation_energy_eV_per_atom": -0.207, "structure_is_from": "the Materials Project"}], "energy_above_that_mixture_meV_per_atom": 108}, "notes_on_the_results": {"notes": ["DFT reaches this structure both by itself and after a learned potential has taken the relaxation's first steps. No distortion of lower symmetry was looked for, except any that an order of spins or orbitals brings, so the crystal may be unstable against one.", "Through its 6 Cl, Na1 shares edges with 4 Na and 2 Tc. Through its 6 Cl, Na2 shares edges with 2 Na and 2 Tc, and corners with 4 Na (Na–Cl–Na 164 to 180°). Through its 6 Cl, Tc shares edges with 6 Na.", "Its Fermi level lies about 0.5 eV below a gap of about 1.1 eV, with 1 hole between them for every 12 atoms."], "on_the_method": {"known_error": "On compounds with a large volume per atom in our tests, it missed measured formation enthalpies by 0.06 eV per atom and volumes by 1.7% on average. Its competing phases and elements may have used any of our builds. Put on one zero, their energies agreed within 0.13 meV per atom in nine of ten, but about one magnetic run in fifty ended in another state."}}, "run_times": {"relaxation_and_ground_state": ["The learned potential PET-MAD, first guess at the structure, which DFT may not use (12 atoms): 19 s on 4 vCPUs (AMD EPYC).", "r²SCAN+rVV10 single point, 7 runs (12 atoms): from 7 s (60 k-points, light settings) to 14 s (60 k-points, spin-polarised, light settings) on 4 vCPUs (AMD EPYC), summing to 78 s.", "r²SCAN+rVV10 single point, 16 runs (spin-polarised): from 6 s (24 atoms, 36 k-points, light settings) to 60 s (48 atoms, 96 k-points) on 16 vCPUs, summing to 4.4 min.", "r²SCAN+rVV10 relaxation, 5 runs (spin-polarised): from 7 s (12 atoms, 144 k-points, 2 steps) to 49 s (12 atoms, 128 k-points, 7 steps) on 16 vCPUs, summing to 1.8 min.", "r²SCAN+rVV10 single point with band energies, 2 runs (12 atoms, 320 k-points, spin-polarised): 17 s (bands at 140 k-points) and 27 s (bands at 14 k-points) on 16 vCPUs.", "Together these used 2.0 vCPU-hours."]}}